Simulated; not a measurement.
{"formula": "Sr2InAlS5", "space_group": "Cmc2_1", "property": "refractive index and optical absorption", "method": {"name": "r²SCAN by independent particles, moved to HSE06's gap, without excitons, local fields, phonons or spin–orbit coupling", "program": "dft", "known_error": "In our tests on 54 crystals with direct gaps over 1.2 eV, it missed the refractive index measured below the gap by 3% on average, while Abbe numbers were about a quarter too high, and absorption near the edge was often only half the measured."}, "notes": ["The onsets share the error of HSE06's gap. In our tests on 150 semiconductors to which it gave 1 to 4 eV, HSE06 missed the measured gap by 0.3 eV on average, and was up to about 1 eV too narrow in ionic ones.", "The remaining notes are on the crystal's structure and ground state.", "The gap in r²SCAN is typically 20 to 30% too narrow, by our tests."], "structure": {"cell": {"a": 3.877, "b": 17.774, "c": 12.196}, "sites": [["Sr", "4a", 0, 0.1128, 0], ["Sr", "4a", 0, 0.1242, 0.3657], ["In", "4a", 0, 0.2164, 0.6502], ["Al", "4a", 0, 0.4386, 0.2406], ["S", "4a", 0, 0.0476, 0.6396], ["S", "4a", 0, 0.2865, 0.0078], ["S", "4a", 0, 0.3161, 0.2968], ["S", "4a", 0, 0.3557, 0.6791], ["S", "4a", 0, 0.4984, 0.3992]], "relaxed_in": "r²SCAN", "starting_structure": "a calculated one from the Alexandria database"}, "values": {"refractive_index_at_long_wavelengths": 2.28, "electronic_permittivity": 5.18, "refractive_index_at_589_nm": 2.38, "refractive_index_at_589_nm_by_polarisation": {"along a": 2.4, "along b": 2.37, "along c": 2.37}, "birefringence_at_long_wavelengths": 0.03, "birefringence_at_589_nm": 0.029, "abbe_number": 16, "onset_of_direct_absorption_at_1_per_μm_eV": 3.14, "onset_above_band_gap_eV": 0.12, "onset_of_direct_absorption_at_10_per_μm_eV": 3.75, "direct_absorption_at_589_nm_per_μm": 0, "efficiency_of_an_ideal_solar_cell_0.5_μm_thick_by_direct_absorption_percent": 3.2}, "ground_state": {"method": "r²SCAN", "program": "dft", "energy_above_hull_meV_per_atom": 23, "magnetic_order": "none"}, "notes_on_the_results": {"notes": ["Every transition is moved up by 0.54 eV, which makes the least direct gap 3.02 eV, as in HSE06. That is also its band gap.", "The transition across r²SCAN's least direct gap, at Γ, is weak: its Kane energy 2|p|²/m is 0.46 eV, as a mean over polarisations (1.4 along a, 0.00 along b and 0.00 along c). The first transition at that point whose mean Kane energy is 1 eV or more lies 0.10 eV higher.", "The polarisations' onsets lie close together: their spread, from where one reaches 1 per μm to where all do, is 0.03 eV.", "Up to 10 eV, the mean ε₂, smoothed, has a peak of 10 at 6.9 eV.", "Sunlight (AM1.5G) offers 1.7 mA/cm² above the band gap of 3.02 eV, of which a film 500 nm thick on a mirror, with no reflection at its front, absorbs 1.3. With only the radiative loss of a perfect absorber with that gap, a film's efficiency would be 3.2%."]}, "run_times": {"this_property": ["HSE06 single point with band energies (18 atoms, 24 k-points, bands at 3 k-points): 35 s on 16 vCPUs (AMD EPYC).", "r²SCAN single point with independent-particle optics, 2 runs (18 atoms, 81 k-points): 53 s (1 k-point for the optics, 51 empty bands) and 17 min (98 empty bands) on 4 vCPUs (AMD EPYC).", "Together these used 79 vCPU-minutes."]}}